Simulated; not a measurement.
{"formula": "Rb3CaCe3Se8", "space_group": "R-3m", "property": "orbital make-up of the electronic states", "method": {"name": "r²SCAN+rVV10, with Löwdin's projections of the states", "program": "our DFT code", "known_error": "In our tests on 61 crystals, our DFT code and VASP agreed within 0.05 eV on a centre and 1 point on a share nine times in ten, but another choice of orbitals often changes a share by 10 to 60% of itself, and typically moves a centre by 0.1 eV, or by 0.3 for an early metal's d and 0.7 for a metal's p."}, "notes": ["Our DFT code projects the states on free atoms' orbitals, made orthogonal by Löwdin's method, and our own script averages over energy, so counts and shares are approximate.", "A shell's centre is the mean energy of the middle 80% of its filled states, over all its element's atoms, and its marks are the means around their 10% and 90% points. Its count includes its share of the bonds, so a formally empty shell has one too.", "Energies are from the Fermi level, and states are counted down to −12 eV, or −17 for Rb 4p, Ce 5d and Se 4p. A shell may have gaps between its marks, so its centre is a mean and needn't be a level. Weight in a distant band can pull a mark far out, and the centre too.", "Densities of states are of both spins, and are converged to about 5%, except beside narrow peaks and in dips. Those at the Fermi level are averaged over about 0.1 eV, so beside a steep edge they take in its tail.", "The empty d shell of Rb isn't projected on, though those of Ca, Sr and Ba are. So the other atoms' figures take in part of that weight, and can read up to about a fifth higher than they would beside one of those three.", "Most metals' empty p shells aren't projected on, so their neighbours' counts and shares take in part of that weight.", "The empty d shell of Ca is projected on for the shares, and not for the counts.", "The d shells of Ca and Ce are wide enough to take in part of the neighbours' states, so their weight in the filled states and at the Fermi level can be too high.", "These states are calculated without spin–orbit coupling, which would split Ce 4f, Rb 4p and Se 4p.", "The remaining notes are on the crystal's structure and ground state.", "r²SCAN leaves the 4f electron of trivalent Ce at the Fermi level, which can make an insulator a metal. A partly filled 4f shell has several states in r²SCAN, and a calculation can end in one that is up to 0.1 eV per atom above the lowest.", "r²SCAN+rVV10 can give a metal moments that are too large, or that the real one lacks, and can choose the wrong order."], "caution": "The crystal's structure or ground state is in some doubt; see the notes after the results.", "values": {"filled_shells": {"Rb 4p": {"electrons_per_atom": 6.0, "centre_eV": -11.07, "lower_mark_eV": -11.5, "upper_mark_eV": -10.9}, "Ce 5d": {"electrons_per_atom": 2.0, "centre_eV": null, "lower_mark_eV": null, "upper_mark_eV": -1.7}, "Ce 4f": {"electrons_per_atom": 1.0, "centre_eV": -0.94, "lower_mark_eV": -1.9, "upper_mark_eV": 0.0}, "Se 4p": {"electrons_per_atom": 4.8, "centre_eV": -1.96, "lower_mark_eV": -3.0, "upper_mark_eV": -1.1}}, "states_at_the_fermi_level_per_eV_per_atom": 0.98, "mean_states_per_eV_per_atom_in_ranges_from_the_fermi_level": {"−1.5 to 0 eV": 0.68, "−0.3 to 0 eV": 0.22, "0 to 0.3 eV": 0.44, "0 to 1.5 eV": 1.82}, "shares_at_the_fermi_level_percent": {"Ce 4f": 100}, "states_at_the_fermi_level_per_eV_per_atom_of_its_element": {"Ca 3d": 0.005, "Ce 5d": 0.005, "Ce 4f": 4.87, "Se 4p": 0.004}}, "structure": {"cell": {"a": 8.531, "c": 23.749}, "sites": [["Rb", "9d", 0.5, 0, 0.5], ["Ca", "3a", 0, 0, 0], ["Ce", "9e", 0.5, 0, 0], ["Se", "6c", 0, 0, 0.2665], ["Se", "18h", 0.1617, 0.8383, 0.6016]], "relaxed_in": "r²SCAN+rVV10", "starting_structure": "a calculated one from the Alexandria database"}, "ground_state": {"method": "r²SCAN+rVV10", "program": "our DFT code", "energy_above_hull_meV_per_atom": 55, "magnetic_order": "ferromagnetic", "kind_of_order_is_decided_in_this_method": false}, "notes_on_the_results": {"notes": ["Part of Ce 5d lies far down, among the s bands, which pull its lower mark down to −11.4 eV, and can pull its centre too, which comes out at −3.28 eV, so neither is given as a value.", "Within 1.5 eV of the Fermi level the density of states, per eV and atom and averaged over about 0.1 eV, is highest (5.51) at +0.90 eV. It stays above half of that from +0.78 to +1.13 eV. Unaveraged, it is under 0.002, as in a gap or a very light band, from about −0.72 to −0.07 eV.", "The remaining notes are on the crystal's structure and ground state.", "The magnetic order is undecided, since the lowest states are too close to rank with confidence.", "The ground state's Fermi level lies less than 0.1 eV above a gap of about 0.7 eV, with 1 electron between them for every 15 atoms, and less than 0.1 eV below a gap of about 0.4 eV, with 2 holes between them for every 15 atoms."]}, "run_times": {"this_property": ["Our DFT code, r²SCAN+rVV10 single point with density of states, 2 runs (15 atoms, 5×5×5 k-mesh, 10×10×10 k-mesh for the density of states, spin-polarised): 3.9 to 6.0 min each on 16 vCPUs.", "Of these, the runs added for the analysis of the shells (methods run: r²SCAN+rVV10) used 62 vCPU-minutes.", "Of these, the runs added for the analysis of the Fermi level (methods run: r²SCAN+rVV10) used 97 vCPU-minutes.", "A calculation may also rest on runs that weren't added for it."]}}